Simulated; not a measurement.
{"formula": "BaP4Te2", "space_group": "Pnma", "property": "point defect", "of": {"defect": "interstitial H"}, "method": {"name": "HSE06 supercell at one k-point, with the atoms held where r²SCAN+rVV10 left them after a search in PBEsol, and corrected for its size", "program": "VASP 6.6.1, with our DFT code for the band gap and the permittivities, and pydefect 0.10.1 for the correction"}, "notes": ["Charges from +1 to −1 were calculated, in a supercell of 56 atoms whose images lie 9.6 Å apart. There, at one mean-value k-point, away from Γ, VASP relaxed twelve defect structures with PBEsol, and then, with r²SCAN+rVV10, the best at each charge that the defect held. A relaxation stops, often at its first step in the second functional, once it is predicted to gain under 4 meV more in the first or 8 meV in the second, and that gain is counted. One that runs out of steps may have up to 50 meV left. The size correction (after Kumagai and Oba) uses a static permittivity of 12.2 to 19.5 by axis.", "Only its likeliest places were calculated, so a lower one may have been missed. Only the nearest neighbours are listed, so longer bonds may be left out.", "The remaining notes are on the crystal's structure and ground state.", "The gap in r²SCAN+rVV10 is typically 20 to 30% too narrow, by our tests."], "structure": {"cell": {"a": 16.564, "b": 6.498, "c": 7.095}, "sites": [["Ba", "4c", 0.1621, 0.25, 0.1003], ["P", "4c", 0.0967, 0.25, 0.6659], ["P", "4c", 0.3785, 0.25, 0.1206], ["P", "8d", 0.0651, 0.0063, 0.4619], ["Te", "4c", 0.2473, 0.25, 0.5952], ["Te", "4c", 0.4373, 0.25, 0.4404]], "relaxed_in": "r²SCAN+rVV10", "starting_structure": "a measured one from the Crystallography Open Database"}, "values": {"host_band_gap_eV": 1.7, "stable_charges": [1, -1], "further_charges_may_be_stable": true, "transition_levels": [{"charges": "+1/-1", "above_valence_band_eV": 0.99, "below_conduction_band_eV": 0.71}]}, "ground_state": {"method": "r²SCAN+rVV10", "program": "our DFT code", "energy_above_hull_meV_per_atom": 0, "magnetic_order": "none"}, "notes_on_the_results": {"notes": ["VASP then ran HSE06 on three of the defect's structures and on the perfect cell, with the atoms held. Those are the states that were stable in r²SCAN or might become so, and the hybrid hasn't tested any other charge. The valence-band top is the perfect cell's highest level, moved by r²SCAN's step from its k-point to the true top, and the gap of 1.7 eV is HSE06's by our DFT code. These values leave out spin–orbit coupling, which narrows the ground state's gap by 0.04 eV.", "As the Fermi level rises through the gap, the defect's charge goes from +1 to −1. (+1/−1) lies 0.99 eV above the valence-band top and 0.71 eV below the conduction-band bottom. It takes more than one electron at once, but there the charge 0 lies 0.07 eV higher, so near that a negative U isn't shown.", "Counting from the valence-band top, the study from r²SCAN+rVV10's energies, in the same gap, has (+1/−1) at 0.97 eV.", "At a charge of +1, it has 1 P at 1.43 Å. At a charge of −1, it has 1 P at 1.53 Å."], "on_the_method": {"known_error": "This sort of defect wasn't checked systematically, but donors' levels deeper than 0.1 eV were 0.3 eV from measured ones on average, and anion vacancies' 0.5 eV."}}, "run_times": {"this_property": ["Our DFT code, r²SCAN single point (28 atoms, 18 k-points): 19 s on 4 vCPUs (AMD EPYC).", "Our DFT code, r²SCAN single point (28 atoms, 60 k-points): 16 s on 16 vCPUs (AMD EPYC).", "Our DFT code, r²SCAN single point with band energies, 3 runs (28 atoms, 18 k-points): from 12 s (bands at 11 k-points) to 20 s (bands at 37 k-points) on 16 vCPUs, summing to 47 s.", "Our DFT code, HSE06 single point with band energies (28 atoms, 18 k-points, bands at 3 k-points): 4.2 min on 32 vCPUs (Intel Xeon).", "Our DFT code, r²SCAN single point with band energies (28 atoms, 24 k-points, bands at 4 k-points): 15 s on 16 vCPUs (Intel Xeon).", "Our DFT code, r²SCAN DFPT Γ-point phonons, permittivity and Born charges with their ground state (28 atoms, 32 k-points, further k-points of its own for the field's response): 5.5 min on 16 vCPUs (Intel Xeon).", "pydefect, finite-size charge corrections, 14 runs: 2 to 3 s each on 4 vCPUs (AMD EPYC), summing to 37 s.", "Its runs, timed or not, include those on the perfect crystal, and the semilocal search for the defect's structures."]}}